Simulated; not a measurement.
{"formula": "Sc6AgZn5", "space_group": "Cmmm", "property": "orbital make-up of the electronic states", "method": {"name": "r²SCAN, with Löwdin's projections of the states", "program": "our DFT code", "known_error": "In our tests on 61 crystals, our DFT code and VASP agreed within 0.05 eV on a centre and 1 point on a share nine times in ten, but another choice of orbitals often changes a share by 10 to 60% of itself, and typically moves a centre by 0.1 eV, or by 0.3 for an early metal's d and 0.7 for a metal's p."}, "notes": ["Our DFT code projects the states on free atoms' orbitals, made orthogonal by Löwdin's method, and our own script averages over energy, so counts and shares are approximate.", "A shell's centre is the mean energy of the middle 80% of its filled states, over all its element's atoms, and its marks are the means around their 10% and 90% points. Its count includes its share of the bonds, so a formally empty shell has one too.", "In our tests against measurement (in arXiv:1505.05245 and arXiv:2007.11150), r²SCAN put the d states of Zn and Cd 1.6 to 3.2 eV too high.", "Energies are from the Fermi level, and states are counted down to −12 eV, or −17 for Sc 3d and Zn 3d. A shell may have gaps between its marks, so its centre is a mean and needn't be a level. Weight in a distant band can pull a mark far out, and the centre too.", "Densities of states are of both spins, and are converged to about 5%, except beside narrow peaks and in dips. Those at the Fermi level are averaged over about 0.1 eV, so beside a steep edge they take in its tail.", "The rest of the states lies in shells that aren't named, such as most elements' outer s, or in no orbital, as between the atoms. Most metals' empty p shells aren't projected on, so their neighbours' counts and shares take in part of that weight.", "The d shell of Sc is wide enough to take in part of the neighbours' states, so its weight in the filled states and at the Fermi level can be too high."], "structure": {"cell": {"a": 4.737, "b": 14.203, "c": 6.683}, "sites": [["Sc", "4k", 0, 0, 0.2542], ["Sc", "8n", 0, 0.3317, 0.2522], ["Ag", "2b", 0.5, 0, 0], ["Zn", "2c", 0.5, 0, 0.5], ["Zn", "4i", 0, 0.1672, 0], ["Zn", "4j", 0, 0.1668, 0.5]], "relaxed_in": "r²SCAN", "starting_structure": "a calculated one from the Alexandria database"}, "values": {"filled_shells": {"Sc 3d": {"electrons_per_atom": 2.1, "centre_eV": -1.6, "lower_mark_eV": -4.8, "upper_mark_eV": -0.2}, "Ag 4d": {"electrons_per_atom": 9.7, "centre_eV": -5.45, "lower_mark_eV": -5.7, "upper_mark_eV": -4.9}, "Zn 3d": {"electrons_per_atom": 9.9, "centre_eV": -7.25, "lower_mark_eV": -7.4, "upper_mark_eV": -7.1}}, "states_at_the_fermi_level_per_eV_per_atom": 0.73, "mean_states_per_eV_per_atom_in_ranges_from_the_fermi_level": {"−1.5 to 0 eV": 0.66, "−0.3 to 0 eV": 0.66, "0 to 0.3 eV": 0.87, "0 to 1.5 eV": 0.88}, "shares_at_the_fermi_level_percent": {"Sc 3d": 76, "Zn 3d": 1, "Ag 4d": 1, "the rest": 22}, "states_at_the_fermi_level_per_eV_per_atom_of_its_element": {"Sc 3d": 1.11, "Ag 4d": 0.077, "Zn 3d": 0.018}}, "ground_state": {"method": "r²SCAN", "program": "our DFT code", "energy_above_hull_meV_per_atom": 3, "magnetic_order": "none"}, "notes_on_the_results": {"notes": ["Within 1.5 eV of the Fermi level the density of states, per eV and atom and averaged over about 0.1 eV, is highest (1.24) at +1.20 eV. Within 1.5 eV of the Fermi level it is lowest (0.25) at +0.75 eV."]}, "run_times": {"this_property": ["Our DFT code, r²SCAN single point with density of states (12 atoms, 384 k-points, 2,250-point k-mesh for the density of states): 36 s on 16 vCPUs (AMD EPYC)."]}}